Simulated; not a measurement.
{"formula": "Cu2HgSiS4", "space_group": "Pmn2_1", "property": "band gap's change with temperature", "method": {"name": "the non-adiabatic theory of Allen, Heine and Cardona, with r²SCAN's electrons and harmonic phonons from displaced atoms in a supercell, and a learned potential's thermal expansion", "program": "VASP 6.6.1, with our DFT code for the Born charges, the electronic permittivity and the expansion's effect on the gap; UPET 0.3.1 for the learned potentials; phonopy 4.13.0 to test the phonons; and our own scripts for the force constants, the longest polar waves, Fröhlich's estimate and the expansion", "known_error": "In our tests on tetrahedral group IV, III–V and II–VI semiconductors, 12 slopes near 300 K were typically 12% off measurement, mostly too gentle, and 15 zero-point shifts 40% off (most against the values in Miglio et al., arXiv:2011.12765), mostly too large in size, but other crystals may err far more: in LiH the method missed nearly all of the gap's measured fall from 0 to 300 K."}, "notes": ["Each shift, and each change of the cell, is from the static crystal, whose atoms are at rest. A band edge's shift is positive upward in energy. The edges' wave vectors are the ground state's, and a real or warm crystal may order its valleys otherwise. Excitons, spin–orbit coupling and the phonons' anharmonicity are left out.", "The thermal expansion is by the quasi-harmonic approximation to first order, in the learned potential PET-OMAD, on a structure that the potential relaxed and DFT didn't. Its strains are put on the cell that is given, and DFT gives their effect on the gap.", "Such potentials' expansions are typically 10 to 20% off measurement, and sometimes far more, and they often err on which axis expands more.", "The phonons were calculated in one supercell, of 64 atoms and with one wave vector for its electrons, and interpolated to a mesh of 10×12×12, with a correction for longer polar waves.", "A broadening of the levels by 20 meV leaves the polar phonons' part of the slope unsure by about 20%, and usually too steep.", "The interpolation has the atoms' dipoles but not their quadrupoles, which overstates the piezoelectric coupling to sound, and can steepen the gap's fall by a few hundredths of a meV/K.", "With Hg, spin–orbit coupling can change an edge and its shift.", "Fröhlich's binding, αħω, is what the field of the polar phonons alone would give a carrier at its band edge, and is only for comparison. Its mass is the square of the mean of √m over directions and over the edge's bands, a polar phonon's energy from the edge.", "The gap at 300 K is the ground state's gap without spin–orbit coupling plus the shift, so it has that gap's error.", "The remaining notes are on the crystal's structure and ground state.", "r²SCAN puts Cu's and Ag's filled d levels too high, so such a compound's gap is typically 0.6 to 1.1 eV too narrow, and can close."], "caution": "Some of these results are doubtful; see the notes after them.", "structure": {"cell": {"a": 7.611, "b": 6.447, "c": 6.267}, "sites": [["Cu", "4b", 0.2489, 0.1734, 0], ["Hg", "2a", 0, 0.3479, 0.4949], ["Si", "2a", 0, 0.6812, 0.0056], ["S", "2a", 0, 0.3575, 0.0894], ["S", "2a", 0, 0.7117, 0.6648], ["S", "4b", 0.2228, 0.8407, 0.1362]], "relaxed_in": "r²SCAN", "starting_structure": "a calculated one from the Materials Project"}, "values": {"slope_at_300_K_meV_per_K": -0.23, "zero_point_shift_meV": -84, "shift_at_300_K_meV": -121, "change_from_0_to_300_K_meV": -37, "band_gap_at_300_K_in_r²SCAN_eV": 0.61, "by_vibrations_at_a_fixed_lattice": {"slope_at_300_K_meV_per_K": -0.12, "zero_point_shift_meV": -61, "shift_at_300_K_meV": -79}, "by_thermal_expansion": {"slope_at_300_K_meV_per_K": -0.1, "zero_point_shift_meV": -23, "shift_at_300_K_meV": -42}, "valence_edge_at_a_fixed_lattice": {"at": "Γ", "slope_at_300_K_meV_per_K": 0.04, "zero_point_shift_meV": 28, "shift_at_300_K_meV": 32}, "conduction_edge_at_a_fixed_lattice": {"at": "Γ", "slope_at_300_K_meV_per_K": -0.08, "zero_point_shift_meV": -33, "shift_at_300_K_meV": -47}, "frohlich_coupling": {"hole": 1.1, "electron": 0.52}, "frohlich_binding_meV": {"hole": 24, "electron": 12}, "frohlich_mass_m_e": {"hole": 0.95, "electron": 0.21}, "mean_electronic_permittivity": 8.1, "mean_static_permittivity": 12.5, "mean_polar_phonon_meV": 22, "mean_phonon_meV": 27, "rms_displacement_along_one_axis_pm": {"Si": {"0 K": 4.8, "300 K": 8.5}, "S": {"0 K": 5.0, "300 K": 9.6}, "Cu": {"0 K": 5.4, "300 K": 12.6}, "Hg": {"0 K": 4.3, "300 K": 14.0}}, "volume_change_in_a_learned_potential_percent": {"0 K": 0.6, "300 K": 0.96}, "axes_change_at_300_K_in_a_learned_potential_percent": {"a": 0.52, "b": 0.21, "c": 0.22}}, "ground_state": {"method": "r²SCAN", "program": "our DFT code", "energy_above_hull_meV_per_atom": 0, "band_gap_eV": 0.74, "band_gap_with_spin_orbit_eV": 0.73, "magnetic_order": "none"}, "notes_on_the_results": {"notes": ["A second learned potential, PET-MAD, gives its own expansion, likewise of a structure that it relaxed, which moves the gap by −22 meV at 0 K and −40 meV at 300 K, with a slope of −0.100 meV/K.", "Halving that mesh moves the shifts at 0 and 300 K by 14 and 3 meV, and the slope by 0.05 meV/K.", "Another valley lies close to the valence edge, and may shift differently.", "In VASP's runs for the vibrations, the gap between the wave vectors of the ground state's edges is 0.74 eV before any shift.", "The real gap of some compounds of Cu or Hg widens with warming. If this is such a crystal, even the slope's sign may be wrong. After our tests, and with our DFT code, this method gave PbTe +0.03 meV/K in all and −0.08 at a fixed lattice, against a measured +0.3 to +0.5 (quoted in arXiv:1809.02643)."]}, "run_times": {"this_property": ["Our DFT code, r²SCAN DFPT permittivity and Born charges with their ground state (16 atoms, 120 k-points, 1,200-point k-mesh for the field's response in a reduced basis): 14 min on 16 vCPUs (AMD EPYC).", "The learned potential PET-OMAD, relaxation, and quasi-harmonic phonons in supercells (16-atom unit cell): 2.5 min on 4 vCPUs (AMD EPYC).", "Our DFT code, r²SCAN single point, 7 runs (16 atoms, 120 k-points): 56 to 65 s each on 4 vCPUs (AMD EPYC), summing to 7.0 min.", "Our DFT code, r²SCAN single point with band energies, 7 runs (16 atoms, 72 k-points, bands at 47 k-points): 16 to 33 s each on 16 vCPUs (AMD EPYC), summing to 3.3 min.", "Our DFT code, r²SCAN single point with band energies, 3 runs (16 atoms, 72 k-points, bands at 4 k-points): 47 to 51 s each on 4 vCPUs (AMD EPYC), summing to 2.4 min.", "The learned potential PET-MAD, relaxation, and quasi-harmonic phonons in supercells (16-atom unit cell): 3.1 min on 4 vCPUs (AMD EPYC)."]}}